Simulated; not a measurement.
{"formula": "CoIr3", "space_group": "Imm2", "property": "electric field gradients and quadrupole couplings", "method": {"name": "r²SCAN", "program": "dft", "known_error": "These runs use the DFT code's usual PAW data, as the ground state did."}, "notes": ["The gradients are for atoms at rest. Vzz is the tensor's principal value of largest size. A coupling is the size of eQVzz/h, for the isotope's tabulated quadrupole moment Q (Stone, IAEA, INDC(NDS)-0833, 2021). A site's number counts its element's sites in the structure's order.", "Spin–orbit coupling is left out, which can move the gradients at and beside Ir. In our tests it moved some heavy elements' by next to nothing, and Bi's in Bi₂Se₃ by over half.", "The gradients are those of the magnetic state, whose order, uneven filling of the orbitals or slight distortion can give a site a gradient or an asymmetry that the structure's symmetry forbids. Where it makes a site's atoms differ, the largest is given. An NQR line leaves out the hyperfine field of that order, which would split it.", "The remaining notes are on the crystal's structure and ground state.", "r²SCAN puts the magnetic metals Cr, Fe and Co too low in energy beside many of their compounds, so one that has been made can seem unstable, most of all where that element is among its competing phases.", "r²SCAN can give a metal moments that are too large, or that the real one lacks, and can choose the wrong order."], "caution": "Some of these results are doubtful; see the notes after them.", "values": {"sites": {"Co": {"Vzz_1e21_V_per_m2": -0.97, "asymmetry": 0.67, "isotope": "59Co", "quadrupole_coupling_size_MHz": 9.85, "highest_NQR_line_MHz": 2.01}, "Ir1": {"Vzz_1e21_V_per_m2": 2.01, "asymmetry": 0.05, "Vzz_axis": "along a (towards a neighbouring Ir)", "isotope": "191Ir", "quadrupole_coupling_size_MHz": 39.6, "highest_NQR_line_MHz": 19.8}, "Ir2": {"Vzz_1e21_V_per_m2": 1.7, "asymmetry": 0.72, "Vzz_axis": "along a (towards a neighbouring Ir)", "isotope": "191Ir", "quadrupole_coupling_size_MHz": 33.6, "highest_NQR_line_MHz": 18.2}}}, "structure": {"cell": {"a": 2.702, "b": 8.599, "c": 4.685}, "sites": [["Co", "2a", 0, 0, 0], ["Ir", "2b", 0, 0.5, -0.0012], ["Ir", "4d", 0, 0.25, 0.6723]], "relaxed_in": "r²SCAN", "starting_structure": "a calculated one from the Alexandria database"}, "ground_state": {"method": "r²SCAN", "program": "dft", "energy_above_hull_meV_per_atom": 2, "magnetic_order": "ferromagnetic"}, "notes_on_the_results": {"notes": ["By Löwdin's projections in the DFT code, Ir1's d orbitals hold 7.92 electrons, and dxy + dx²−y² − (dxz + dyz)/2 − dz² is +0.04, with z along the axis of Vzz; Ir2's d orbitals hold 7.91 electrons, and dxy + dx²−y² − (dxz + dyz)/2 − dz² is +0.05, with z along the axis of Vzz. These counts move charge from anions to cations, so they compare only between sites with like neighbours, and to about 0.03 electron. A positive imbalance makes Vzz more positive, but uneven p orbitals, which aren't counted, often outweigh it.", "The gradient at Ir1 and Ir2 is less sure than the known error says.", "At Co, a coarser mesh of k-points may change the gradient by up to a quarter, or by 0.04 × 10²¹ V/m² where it is small."]}, "run_times": {"this_property": ["r²SCAN single point with electric field gradients (4 atoms, 21,952 k-points, spin-polarised): 3.0 min on 16 vCPUs (Intel Xeon).", "r²SCAN single point with electric field gradients on a coarser k-mesh as a check (4 atoms, 7,500 k-points, spin-polarised): 61 s on 16 vCPUs (Intel Xeon).", "r²SCAN single point (4 atoms, 3,840 k-points, spin-polarised): 75 s on 16 vCPUs (AMD EPYC).", "Together these used 84 vCPU-minutes."]}}